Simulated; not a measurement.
{"formula": "Sr5NbN5", "space_group": "Pbcm", "property": "barrier to an ion's migration", "of": {"ion": "N", "charge": -3, "mechanism": "vacancy", "path": "the easiest"}, "method": {"name": "r²SCAN in a supercell, on paths from nudged elastic bands in the learned potential PET-MAD", "program": "The DFT code, with UPET 0.3.1 and ASE 3.30 for the paths", "known_error": "Ions with a charge of over 2, whose supercells err more, weren't tested against measurements, but plain r²SCAN missed 15 measured barriers of other vacancies by 0.12 eV on average."}, "notes": ["The remaining notes are on the crystal's structure and ground state.", "The gap in r²SCAN is typically 20 to 30% too narrow, by our tests."], "structure": {"cell": {"a": 6.456, "b": 17.898, "c": 7.289}, "sites": [["Sr", "4c", 0.0412, 0.25, 0], ["Sr", "4d", 0.1855, 0.0805, 0.25], ["Sr", "4d", 0.495, 0.735, 0.25], ["Sr", "8e", 0.2913, 0.5753, 0.0065], ["Nb", "4d", 0.2783, 0.4069, 0.25], ["N", "4d", -0.0034, 0.4482, 0.25], ["N", "4d", 0.1423, 0.6761, 0.25], ["N", "4d", 0.4746, 0.489, 0.25], ["N", "8e", 0.352, 0.1539, 0.5317]], "relaxed_in": "r²SCAN", "starting_structure": "a measured one from the Crystallography Open Database"}, "values": {"barrier_eV": null}, "ground_state": {"method": "r²SCAN", "program": "dft", "energy_above_hull_meV_per_atom": 0, "magnetic_order": "none"}, "notes_on_the_results": {"notes": ["No barrier is given, since with the charge of N as a simple ion, the vacancy's supercell has no gap left, so either that isn't its charge or the supercell is too small.", "The search ran in the learned potential PET-MAD, in a supercell of 88 atoms that repeats every 9.7 Å, with the crystal's lattice held. The vacancy is made by removing N³⁻, against a uniform background charge. A real vacancy may take a lower charge than that.", "As the potential relaxes it in this supercell, without DFT, the vacancy is lowest at N2. It is 0.17 eV higher at N1, 0.53 eV higher at N3 and 0.67 eV higher at N4. In r²SCAN, N2 is the lowest, and N1 is 0.62 eV higher.", "Energies are counted from the vacancy's lowest form, and the potential's values, in the same supercell, are in brackets. Those values and all of the potential's other figures below come from structures that the potential relaxed and DFT didn't. The vacancy's hop calculated in r²SCAN is one from N1 to N1, of 4.09 Å, with its saddle at 1.67 eV (2.34).", "The potential's own energies, on structures that it relaxed and DFT didn't, give 2.34 eV in this supercell. Taken as they stand, DFT's give a path along c at 1.67 eV. That figure fails a check, so it may be far off, and doesn't count as a value.", "In the supercell the potential has 2.34 eV for the saddle that limits its own easiest path, and on the same structures, with no atom moved, a second potential, PET-OMat, has 2.46 eV."]}, "run_times": {"this_property": ["The learned potential PET-MAD, relaxations and nudged elastic bands for a vacancy's hops, then single points of the smaller cell in PET-OMat (87 atoms, at least 18 paths, minima and saddles relaxed again with 263 atoms): 76 min on 16 vCPUs (AMD EPYC).", "The learned potential PET-MAD, finite-difference Hessian to precondition DFT's steps, 3 runs (87 atoms): 66 s each on 4 vCPUs (Intel Xeon), summing to 3.3 min.", "r²SCAN single point, 10 runs (87 atoms, 1 k-point, charged cell): 38 to 68 s each on 4 vCPUs (AMD EPYC), summing to 8.9 min.", "Together these used 21 vCPU-hours."]}}